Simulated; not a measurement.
{"formula": "TlAgMoO5", "space_group": "C2/c", "property": "relaxed structure and formation energy", "method": {"name": "r²SCAN", "program": "our DFT code", "known_error": "On oxides and halides in our tests, it missed measured formation enthalpies by 0.07 eV per atom and volumes by 1% on average. Its competing phases and elements may have used any of our builds. Put on one zero, their energies agreed within 0.13 meV per atom in nine of ten, but about one magnetic run in fifty ended in another state."}, "notes": ["A learned potential took the relaxation's first steps, and DFT finished it. No distortion of lower symmetry was looked for, except any that an order of spins or orbitals brings, so the crystal may be unstable against one.", "The values with spin–orbit coupling rest on a further run, with no atom moved. All the others leave it out. In our tests on six compounds, our DFT code and VASP differed by 0.01 eV per atom on average in the coupling's effect on the formation energy.", "The hull is built from a list of measured and predicted phases of these elements, in the same method. Most of those were relaxed by a learned potential and then loosely by DFT, which in a few left the potential's cell as it was.", "In our tests the cohesive energies of 22 transition metals missed by 0.4 eV per atom on average, and a compound carries its elements' errors in proportion.", "Without spin–orbit coupling, which lowers free atoms of Tl, Pb, Bi and Po, the cohesive energy is too high.", "A label such as O1 counts that element's sites, in the structure's order.", "The formation energy is relative to hcp Tl, fcc Ag, bcc Mo and O₂ molecules.", "Our list of phases has no other structure of this formula, so none was compared.", "r²SCAN puts Cu's and Ag's filled d levels too high, so such a compound's gap is typically 0.8 to 1.5 eV too narrow, and can close."], "values": {"formation_energy_eV_per_atom": -1.301, "energy_above_hull_meV_per_atom": 43, "cohesive_energy_eV_per_atom": 4.4, "band_gap_eV": 1.37, "gap_is_direct": false, "least_direct_gap_eV": 1.5, "density_g_per_cm3": 6.38, "volume_Å3_per_atom": 15.88, "magnetic_order": "none", "formation_energy_with_spin_orbit_eV_per_atom": -1.288, "band_gap_with_spin_orbit_eV": 1.35, "least_direct_gap_with_spin_orbit_eV": 1.47, "dimensions_of_bonding": 3, "is_polar": false, "nearest_neighbours_Å": {"Mo–O": 1.75, "Tl–O": 2.04, "Ag–O": 2.21}, "neighbours": {"Tl": "6 O (2 at 2.04, 2 at 2.44 and 2 at 2.46 Å, the nearest two 180° apart)", "Ag": "5 O (2 at 2.21, 1 at 2.40 and 2 at 2.94 Å) [2 more O at 3.10 Å]", "Mo": "4 O (2 at 1.75 and 2 at 1.80 Å) [MoO₄ tetrahedron]", "O1": "2 Tl at 2.04 Å (129° apart) and 1 Ag at 2.40 Å", "O2": "1 Mo at 1.80 Å, 2 Ag at 2.21 and 2.94 Å and 1 Tl at 2.46 Å", "O3": "1 Mo at 1.75 Å and 1 Tl at 2.44 Å (Mo–O–Tl 137°)"}, "shortest_distances_of_other_pairs_Å": {"Ag–Mo": 3.52, "Tl–Tl": 3.69, "Tl–Mo": 3.7, "Tl–Ag": 3.76}, "lowest_mixture_of_other_formulas": [{"formula": "Ag2Mo2O7", "space_group": "P2_1/c", "share_of_atoms": 0.688, "formation_energy_eV_per_atom": -1.599, "structure_is_from": "the Materials Project"}, {"formula": "Tl2O3", "space_group": "Ia-3", "share_of_atoms": 0.312, "formation_energy_eV_per_atom": -0.783, "structure_is_from": "the Materials Project"}], "energy_above_that_mixture_meV_per_atom": 43}, "structure": {"cell": {"a": 6.756, "b": 10.998, "c": 7.38, "beta": 112.06}, "sites": [["Tl", "4a", 0, 0, 0], ["Ag", "4e", 0, 0.2978, 0.25], ["Mo", "4e", 0, 0.708, 0.25], ["O", "4e", 0, 0.08, 0.25], ["O", "8f", 0.1475, 0.1968, 0.6477], ["O", "8f", 0.1717, 0.3845, 0.9368]], "relaxed_in": "r²SCAN", "before_relaxation": {"source": "a calculated one from the Alexandria database", "space_group": "C2/c", "cell": {"a": 6.86, "b": 11.302, "c": 7.553, "beta": 112.58}, "sites": [["Tl", "4a", 0, 0, 0], ["Ag", "4e", 0, 0.29, 0.25], ["Mo", "4e", 0, 0.711, 0.25], ["O", "4e", 0, 0.0781, 0.25], ["O", "8f", 0.149, 0.1951, 0.6484], ["O", "8f", 0.1734, 0.3812, 0.9349]]}}, "notes_on_the_results": {"notes": ["Through its 6 O, Tl shares edges with 2 Ag, and corners with 2 Tl (Tl–O–Tl 129°), 2 Ag and 4 Mo. Through its 5 O, Ag shares edges with 2 Tl and 2 Ag, and corners with 2 Tl and 4 Mo. Through its 4 O, Mo shares corners with 4 Tl and 4 Ag.", "No moments survive from a start with parallel spins.", "The band gap is indirect, from a point near k = (0.57, 0.32, −0.26) to the zone-boundary point k = (0, 1, 0). The least direct gap lies at a point near k = (0, 0.74, 0). Here k is in the reciprocal axes of the conventional cell."]}, "run_times": {"relaxation_and_ground_state": ["The learned potential PET-MAD, first guess at the structure, which DFT may not use (16 atoms): 10 s on 4 vCPUs (AMD EPYC).", "Our DFT code, r²SCAN single point, 2 runs (16 atoms): 11 s (3×3×3 k-mesh) and 44 s (36 k-points, spin-polarised) on 4 vCPUs (Intel Xeon).", "Our DFT code, r²SCAN single point (16 atoms, 180 k-points): 17 s on 16 vCPUs (Intel Xeon).", "Our DFT code, r²SCAN relaxation (16 atoms, 36 k-points, 7 steps): 9 s on 16 vCPUs (Intel Xeon).", "Our DFT code, r²SCAN single point with band energies (16 atoms, 45 k-points, bands at 89 k-points): 10 s on 16 vCPUs (Intel Xeon).", "Our DFT code, r²SCAN single point with band energies, 2 runs (16 atoms, 45 k-points): 24 s (bands at 23 k-points) and 29 s (bands at 34 k-points) on 4 vCPUs (Intel Xeon).", "Our DFT code, r²SCAN+SOC single point with band energies (16 atoms, 3×3×3 k-mesh, bands at 12 k-points): 13 s on 16 vCPUs (Intel Xeon).", "Together these used 21 vCPU-minutes."]}}